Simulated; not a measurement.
{"formula": "MoPd4Pt3", "space_group": "Pmmn", "property": "plasma frequency and Fermi velocity", "method": {"name": "r²SCAN", "program": "The DFT code and BoltzTraP2 26.3.1", "known_error": "In our tests on 28 metals, its plasma frequencies missed the measured ones by 13% in the median and were mostly too high, most of all in the magnets Fe and FeSn, at 1.7 and 2.6 times the measured."}, "notes": ["BoltzTraP2 interpolated the bands from 2601 irreducible k-points. The sums over the Fermi surface are at 300 K, without spin–orbit coupling. The plasma frequency is Drude's, unscreened. All electrons are taken to have one mean free path λ, which isn't calculated. Correlations that make electrons heavier are left out."], "structure": {"origin_choice": 2, "cell": {"a": 3.919, "b": 7.882, "c": 7.784}, "sites": [["Mo", "2a", 0.25, 0.25, 0.1193], ["Pd", "2a", 0.25, 0.25, 0.6243], ["Pd", "2b", 0.25, 0.75, 0.6314], ["Pd", "4e", 0.25, 0.0018, 0.3723], ["Pt", "2b", 0.25, 0.75, 0.1212], ["Pt", "4e", 0.25, 0.5048, 0.8761]], "relaxed_in": "r²SCAN", "starting_structure": "a calculated one from the Alexandria database"}, "values": {"plasma_frequency_eV": 3.27, "rms_fermi_velocity_1e5_m_per_s": 2.69, "resistivity_times_mean_free_path_1e-16_ohm_m2": 13.5, "lowest_plasma_frequency_eV": 2.97, "highest_plasma_frequency_eV": 3.5, "resistivity_times_mean_free_path_along_best_axis_1e-16_ohm_m2": 11.5, "resistivity_times_mean_free_path_along_worst_axis_1e-16_ohm_m2": 16.3}, "ground_state": {"method": "r²SCAN", "program": "dft", "energy_above_hull_meV_per_atom": 6, "magnetic_order": "none"}, "notes_on_the_results": {"notes": ["The plasma frequency is 3.50 eV along a, 3.30 along b and 2.97 along c, with a root mean square of 3.27. On their own k-mesh, these sums have 0.85 states per eV and atom at the Fermi level.", "The resistivity times λ is 11.5 × 10⁻¹⁶ Ω m² along a, 13.6 along b and 16.3 along c, with a harmonic mean of 13.5."]}, "run_times": {"this_property": ["r²SCAN single point with band energies, 13 runs (16 atoms, 192 k-points): from 15 s (bands at 63 k-points) to 89 s (bands at 320 k-points) on 16 vCPUs, summing to 9.6 min.", "BoltzTraP2, band interpolation and Boltzmann transport, 5 runs (16 atoms): from 3 s (10 bands, 63 irreducible k-points) to 35 s (13 bands, 2,601 irreducible k-points) on 4 vCPUs (Intel Xeon), summing to 52 s.", "Together these used 2.6 vCPU-hours."]}}